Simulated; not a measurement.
{"formula": "Tl2IBr", "space_group": "P4/mmm", "property": "Bader charges", "method": {"name": "r²SCAN+rVV10, with Bader's analysis of the density", "program": "our DFT code", "known_error": "In our tests on over 100 crystals, our DFT code's and VASP's mean charges of an element differed by 0.01 e in the median, and by about 0.3 e at most, in perchlorates, where our DFT code's match a calculation with all the electrons."}, "notes": ["A Bader charge is not an oxidation state: in a salt it's usually smaller, and in an alloy it also counts how the atoms share the space.", "Our own script averages the atoms' charges, and gives any maximum of the density on a bond between two like atoms of a non-metal or metalloid to those atoms.", "The values leave out spin–orbit coupling.", "The remaining notes are on the crystal's structure and ground state.", "Without spin–orbit coupling, the gap in r²SCAN+rVV10 of a halide of Tl or Pb is typically about 10% too narrow.", "With spin–orbit coupling a gap in r²SCAN+rVV10 is usually too narrow, so it needn't be nearer the real one than the gap without."], "caution": "The crystal's structure or ground state is in some doubt; see the notes after the results.", "structure": {"cell": {"a": 4.806, "c": 6.802}, "sites": [["Tl", "1a", 0, 0, 0], ["Tl", "1d", 0.5, 0.5, 0.5], ["I", "1b", 0, 0, 0.5], ["Br", "1c", 0.5, 0.5, 0]], "relaxed_in": "r²SCAN+rVV10", "starting_structure": "a calculated one from the Open Quantum Materials Database"}, "values": {"mean_charges_e": {"Tl": 0.63, "I": -0.57, "Br": -0.69}, "mean_basin_volumes_Å3": {"Tl": 33.6, "I": 47.9, "Br": 42.0}}, "ground_state": {"method": "r²SCAN+rVV10", "program": "our DFT code", "energy_above_hull_meV_per_atom": 46, "magnetic_order": "none"}, "notes_on_the_results": {"notes": ["The remaining notes are on the crystal's structure and ground state.", "Another structure of this formula, one from Alexandria in space group R-3m, lies 18 meV per atom below the crystal."]}, "run_times": {"this_property": ["Our DFT code, r²SCAN+rVV10 single point with Bader charges (4 atoms, 256 k-points): 12 s on 4 vCPUs (Intel Xeon)."]}}